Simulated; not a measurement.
{"formula": "GeS", "space_group": "P2_1/m", "property": "point defect", "of": {"defect": "Ni on Ge's site"}, "method": {"name": "r²SCAN+rVV10 supercell at one k-point, searched from several starting structures in PBEsol, corrected for its size, and set against HSE06's band edges", "program": "VASP 6.6.1, with our DFT code for the band edges and the permittivity, and pydefect 0.10.1 for the correction", "known_error": "Twenty-nine levels of Ti to Cu, nearly all in tetrahedral semiconductors, were 0.2 eV from measured ones on average, but both in gaps of over 3.5 eV were 0.8 too high; formation energies were 0.5 eV off for Schottky and Frenkel pairs, nearly all in halides, and a like calculation of neutral oxygen vacancies was 0.8 eV off."}, "notes": ["Charges from +2 to −2 were calculated, in a supercell of 48 atoms whose images lie 10.6 Å apart. There, at one mean-value k-point, away from Γ, VASP relaxed 23 defect structures with PBEsol, and then, with r²SCAN+rVV10, the best at each charge that the defect held. A relaxation stops, often at its first step in the second functional, once it is predicted to gain under 4 meV more in the first or 8 meV in the second, and that gain is counted. One that runs out of steps may have up to 50 meV left. The size correction (after Kumagai and Oba) uses a static permittivity of 10 to 40 by axis.", "An electron that might trap itself beside it wasn't sought. Only the nearest neighbours are listed, so longer bonds may be left out."], "caution": "Some of these results are doubtful; see the notes after them.", "structure": {"cell": {"a": 4.495, "b": 3.636, "c": 5.639, "beta": 110.66}, "sites": [["Ge", "2e", 0.2421, 0.25, 0.389], ["S", "2e", 0.1326, 0.25, 0.7771]], "relaxed_in": "r²SCAN+rVV10", "starting_structure": "a calculated one from the Alexandria database"}, "values": {"stable_charges": null, "transition_levels": null, "formation_energy_with_fermi_level_at_valence_band_top_eV": null, "formation_energy_with_fermi_level_in_mid_gap_eV": null}, "ground_state": {"method": "r²SCAN+rVV10", "program": "our DFT code", "energy_above_hull_meV_per_atom": 50, "magnetic_order": "none"}, "notes_on_the_results": {"notes": ["The perfect crystal gains by a distortion that a defect or a carrier set off in another calculation, so it is probably unstable at 0 K, and these numbers are for the undistorted form.", "The band edges are HSE06's, by our DFT code, 0.5 eV apart. Aligned by the mean electrostatic potential, HSE06's valence-band top lies 0.11 eV below r²SCAN+rVV10's, and its conduction-band bottom 0.18 eV above r²SCAN+rVV10's, whose gap is 0.18 eV with the supercell's settings. Unless it is said below, a deep level stays put while those edges move, so its depth changes by that edge's shift.", "The defect's levels aren't settled, since at a charge of +2 the whole cell rearranged. Started from the same rearrangement, the perfect supercell gains nothing that matters in PBEsol, so the rearrangement is the defect's own, and reaches too far for this cell.", "The study goes on without counting those runs of the defect, so none of the numbers below is settled. That leaves no calculated state at a charge of +2, though one there may be stable. It may lie far lower, so any formation energy below may be far too high, and any charge beyond those that were calculated is a guess. As the Fermi level rises through the gap, the defect's charge goes from 0 to −1. (0/−1) lies 0.27 eV above the valence-band top and 0.20 eV below the conduction-band bottom.", "At a charge of 0, with two unpaired electrons and 72% of the atoms' spin on one Ni, it has 3 S at 2.33 Å and 2 Ge at 2.60 to 2.75 Å, where Ge had 3 S at 2.42 Å and 2 Ge at 2.86 Å, and lies 0.3 Å off the site. At a charge of −1, with one unpaired electron and 78% of the atoms' spin on one Ni, it has 3 S at 2.22 to 2.34 Å and 2 Ge at 2.54 Å, where Ge had 3 S at 2.42 Å and 2 Ge at 2.86 Å (of which 1 Ge is now 3.44 Å away), and lies 0.7 Å off the site.", "Formation energy, not settled: 1.16 eV with the Fermi level in mid-gap (1.16 eV at the valence-band top and 0.96 eV at the conduction-band bottom), under the conditions of growth that favour the defect most, with chemical potentials, counted from the elements at 0 K, of −0.74 eV for Ni and 0.00 eV for Ge, in equilibrium with elemental Ge, solid GeS₂ from the Materials Project and solid NiGeS from our own calculations. These energies put the crystal 50 meV per atom above its competing phases of other formulas, so it is taken as level with them, which narrows the chemical potentials' range or fixes them.", "At a charge of −1 the defect can capture a hole from the valence-band top, which frees 0.27 eV. Its luminescence isn't settled, since its levels aren't, so these numbers are only for information. The atoms then move, by 8.8 amu^½ Å in mass-weighted distance, and give 0.44 eV to phonons, which is more than that, so it gives off no light. Of that relaxation, 0.05 eV is the correction for the cell's size, mostly for the ions' polarisation beyond it. The motion and its forces are only those within the cell. By the forces that set off that motion, the phonons' mean energy is 13 meV, and so the Huang–Rhys factor is 33. The two states' parabolas cross 0.02 eV up, which is the classical barrier to capture without light. Any error in HSE06's gap passes into these energies.", "At a charge of +2 at least one starting structure didn't settle, or rearranged the whole cell, and is left out. Where Ni has a partly filled d or f shell, its levels are less sure, since r²SCAN misplaces such a shell.", "These further numbers aren't settled. A state at a charge of +2 isn't counted, since the whole cell rearranged. If it is counted, then by r²SCAN+rVV10's own states, at +2, +1, 0, −1 and −2, the uncounted state at a charge of +2 misses being stable by 1.00 eV. A carrier in a wide orbital is counted from its band edge there, and moves with it from r²SCAN to HSE06. The energy of so spread a hole depends on the cell. At its one k-point, the perfect crystal's highest filled level lies 0.57 eV below the valence-band top.", "The remaining notes are on the crystal's structure and ground state.", "Another structure of this formula, a measured one (COD 2107064) in space group Pnma, whose strongest bonds, judged by their lengths, form layers, lies 30 meV per atom below the crystal.", "In r²SCAN+rVV10, a gap as narrow as this crystal's is often half the real one, or less."]}, "run_times": {"this_property": ["Our DFT code, r²SCAN single point, 2 runs (4 atoms): 4 s (96 k-points) and 8 s (420 k-points) on 4 vCPUs (AMD EPYC).", "Our DFT code, r²SCAN single point with band energies, 4 runs (4 atoms, 270 k-points): from 5 s (bands at 20 k-points) to 10 s (bands at 390 k-points) on 4 vCPUs (AMD EPYC), summing to 29 s.", "Our DFT code, HSE06 single point with band energies, 3 runs (4 atoms, 180 k-points): from 54 s (bands at 5 k-points) to 69 s (bands at 10 k-points) on 16 vCPUs (AMD EPYC), summing to 3.0 min.", "Our DFT code, r²SCAN single point with band energies (4 atoms, 200 k-points, bands at 4 k-points): 6 s on 4 vCPUs (AMD EPYC).", "Our DFT code, r²SCAN DFPT Γ-point phonons, permittivity and Born charges with their ground state (4 atoms, 420 k-points, further k-points of its own for the field's response): 32 s on 16 vCPUs (AMD EPYC).", "pydefect, finite-size charge corrections, 25 runs: 2 to 3 s each on 4 vCPUs, summing to 58 s.", "Its runs, timed or not, include those on the perfect crystal, and any on an element, but not those behind its hull of competing phases."]}}